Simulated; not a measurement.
{"formula": "HoPdIn", "space_group": "P-62m", "property": "electric field gradients and quadrupole couplings", "method": {"name": "r²SCAN", "program": "our DFT code", "known_error": "In our tests on 74 crystals, 83 quadrupole couplings of various elements lay typically 10% from the measured ones, and within 25% four times in five, though small ones can be far off."}, "notes": ["The gradients are for atoms at rest. Vzz is the tensor's principal value of largest size. A coupling is the size of eQVzz/h, for the isotope's tabulated quadrupole moment Q (Stone, IAEA, INDC(NDS)-0833, 2021). A site's number counts its element's sites in the structure's order.", "Spin–orbit coupling is left out, which can move the gradients at and beside In. In our tests it moved some heavy elements' by next to nothing, and Bi's in Bi₂Se₃ by over half.", "In our tests on five metals of lanthanides with 4f in the core, each relaxed in both codes, our DFT code's and VASP's gradients at atoms other than the lanthanide and Pt differed by up to a quarter, and small ones and their asymmetries by more.", "Any hyperfine field from the 4f moments of Ho is left out.", "The remaining notes are on the crystal's structure and ground state.", "Ho is calculated as trivalent, with its 4f electrons held in the core, so their moment and levels are left out. Its PAW file is pslibrary's, regenerated with an added f projector that was set by agreement with VASP."], "caution": "Some of these results are doubtful; see the notes after them.", "values": {"sites": {"Ho": {"Vzz_1e21_V_per_m2": null}, "Pd1": {"Vzz_1e21_V_per_m2": 4.46, "asymmetry": 0.0, "isotope": "105Pd", "quadrupole_coupling_size_MHz": 71.1, "highest_NQR_line_MHz": 21.3}, "Pd2": {"Vzz_1e21_V_per_m2": 15.6, "asymmetry": 0.0, "isotope": "105Pd", "quadrupole_coupling_size_MHz": 250, "highest_NQR_line_MHz": 74.9}, "In": {"Vzz_1e21_V_per_m2": -6.11, "asymmetry": 0.52, "Vzz_axis": "at right angles to c", "isotope": "115In", "quadrupole_coupling_size_MHz": 114, "highest_NQR_line_MHz": 18.6}}}, "structure": {"cell": {"a": 7.667, "c": 3.776}, "sites": [["Ho", "3f", 0.4072, 0, 0], ["Pd", "1a", 0, 0, 0], ["Pd", "2d", "1/3", "2/3", 0.5], ["In", "3g", 0.7393, 0, 0.5]], "relaxed_in": "r²SCAN", "starting_structure": "a calculated one from the Materials Project"}, "ground_state": {"method": "r²SCAN", "program": "our DFT code", "energy_above_hull_meV_per_atom": 0, "magnetic_order_without_4f_moments": "none"}, "notes_on_the_results": {"notes": ["In 10²¹ V/m², Vzz comes out as +5.14 (asymmetry 0.38) at Ho. That isn't given as a value, since the 4f electrons are frozen as a round shell, which leaves out their own gradient.", "By Löwdin's projections, In's p orbital along the axis of Vzz holds 0.89 electrons, and the two across it 0.76 each on average. These counts move charge from anions to cations, so they compare only between sites with like neighbours, and to about 0.03 electron. In our tests an imbalance of under 0.2 electron followed the gradient poorly.", "The gradient at Pd1 and Pd2 is what is left of large parts that cancel. In our repeats of gradients over 0.3 × 10²¹ V/m² that passed our other checks, our DFT code's and VASP's sizes differed by over a quarter at 3 of 36 sites of Pd and 12 of 55 of Pt.", "At Pd1 and Pd2, a coarser mesh of k-points may change the gradient by up to a quarter, or by 0.04 × 10²¹ V/m² where it is small.", "The remaining notes are on the crystal's structure and ground state.", "Learned potentials relaxed some other structures of this formula and put them higher, and DFT didn't calculate them, so one may still be lower."]}, "run_times": {"this_property": ["Our DFT code, r²SCAN single point with electric field gradients (9 atoms, 2,662 k-points): 23 s on 16 vCPUs (AMD EPYC).", "Our DFT code, r²SCAN single point with electric field gradients (9 atoms, 1,377 k-points): 56 s on 4 vCPUs (AMD EPYC).", "Our DFT code, r²SCAN single point (9 atoms, 637 k-points): 47 s on 4 vCPUs (AMD EPYC).", "Together these used 13 vCPU-minutes."]}}